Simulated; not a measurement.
{"formula": "Pb3Bi2S6", "space_group": "C2/m", "property": "surface energy and band edges", "of": {"face": "(0 0 1)", "terminations": ["S, with Pb at 0.60 Å beneath it as cut", "S, with Pb at 0.30 Å beneath it as cut"]}, "method": {"name": "r²SCAN+rVV10 on a slab, with HSE06 for the band edges that are marked so", "program": "dft", "known_error": "In our tests on ten faces, ionisation energies were on average 0.4 eV off in HSE06 and 0.8 in r²SCAN, and up to 1.1 and 1.7 too low (MgO), and seven faces' affinities 0.3 and 0.4 eV off on average, and up to 0.9 and 1.2; the surface energy is untested."}, "notes": ["The cut breaks 10.9 Pb–S (2.84 to 3.23 Å) bonds per nm², for the two new faces together.", "The slab's two sides differ, so its energy and stress are their means, and any pair of numbers is in the order of the terminations.", "The slab is bare and stoichiometric. A learned potential (PET-OMat) chose its cut and starting positions, from which r²SCAN+rVV10 relaxed it, with its middle held. A reconstruction may have been missed.", "The remaining notes are on the crystal's structure and ground state.", "The ground state's two gaps alone don't show whether spin–orbit coupling has inverted the bands.", "Without spin–orbit coupling, the gap in r²SCAN+rVV10 of a compound of Pb, Bi or Po can be far wider than the real one, as it is in PbTe and Bi₂Te₃.", "With spin–orbit coupling a gap in r²SCAN+rVV10 is usually too narrow, unless the bands are inverted, so it needn't be nearer the real one than the gap without."], "caution": "Some of these results are doubtful; see the notes after them.", "structure": {"cell": {"a": 13.523, "b": 4.074, "c": 20.939, "beta": 92.71}, "sites": [["Pb", "4i", 0.0775, 0, 0.3643], ["Pb", "4i", 0.1742, 0, 0.7639], ["Pb", "4i", 0.3643, 0, 0.0456], ["Bi", "4i", 0.0959, 0, 0.1352], ["Bi", "4i", 0.3589, 0, 0.4506], ["S", "2a", 0, 0, 0], ["S", "2c", 0, 0, 0.5], ["S", "4i", 0.1829, 0, 0.2504], ["S", "4i", 0.266, 0, 0.8977], ["S", "4i", 0.2697, 0, 0.5822], ["S", "4i", 0.4356, 0, 0.3358], ["S", "4i", 0.464, 0, 0.1637]], "relaxed_in": "r²SCAN+rVV10", "starting_structure": "a calculated one from the Materials Project", "slab": {"atoms": 44, "thickness_A": 41.8, "surface_cell": {"a": 4.07, "b": 7.06, "gamma": 106.8}}}, "values": {"mean_surface_energy_J_per_m2": 0.33, "ionisation_energy_eV": [5.25, 5.18], "electron_affinity_eV": [4.49, 4.42], "ionisation_energy_hse06_eV": [5.39, 5.32], "electron_affinity_hse06_eV": [4.38, 4.31], "mean_tensile_surface_stress_averaged_over_directions_N_per_m": -0.3, "outer_atoms_move_out_from_slab_middle_A": [{"S": -0.11}, {"S": 0.05}]}, "ground_state": {"method": "r²SCAN+rVV10", "program": "dft", "energy_above_hull_meV_per_atom": 4, "magnetic_order": "none"}, "notes_on_the_results": {"notes": ["The values leave out spin–orbit coupling, which takes the crystal's gap from 0.76 to 0.26 eV, and can move both band edges. If it inverts the bands, the real face may have states that cross the gap."]}, "run_times": {"this_property": ["The learned potential PET-OMat, first guess at the structure, which DFT may not use (22 atoms): 8 s on 4 vCPUs (Intel Xeon).", "The learned potential PET-OMat, screening and relaxations of candidate slabs, 4 runs: from 7 s (at most 128 atoms) to 6.0 min (at most 128 atoms, 15 faces) on 16 vCPUs, summing to 8.4 min.", "r²SCAN+rVV10 single point, 10 runs: from 19 s (22 atoms, 16 k-points, cell with vacuum) to 5.0 min (198 atoms, 6 k-points, cell with vacuum) on 16 vCPUs, summing to 15 min.", "r²SCAN+rVV10 relaxation in a fixed cell, 5 runs (cell with vacuum): from 31 s (22 atoms, 36 k-points, 6 steps) to 6.8 min (198 atoms, 4 k-points, 7 steps) on 16 vCPUs, summing to 13 min.", "r²SCAN+rVV10 single point with band energies, 4 runs: from 14 s (22 atoms, 40 k-points, bands at 1 k-point) to 12 min (198 atoms, 6 k-points, bands at 10 k-points, cell with vacuum) on 16 vCPUs (Intel Xeon), summing to 16 min.", "HSE06 single point with band energies (22 atoms, 20 k-points, bands at 2 k-points): 91 s on 32 vCPUs (Intel Xeon).", "HSE06 single point (22 atoms, 16 k-points, cell with vacuum): 85 s on 16 vCPUs (Intel Xeon).", "Together these used 15 vCPU-hours.", "These runs were for 3 cuts of its faces together."]}}